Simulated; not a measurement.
{"material": "amorphous Fe₆₃Co₁₉B₁₈", "nominal_atomic_percent": {"B": 18.0, "Co": 19.0, "Fe": 63.0}, "how_its_cells_were_made": "The learned potential PET-OMat-S 1.0 cooled 4 melts of about 100 atoms (starting temperature 2600 to 2800 K) at 72 to 77 K/ps, with its pressure corrected to DFT's, to 45% of their starting temperature, and then to 300 K in a few ps. VASP, in r²SCAN at one k-point, with collinear spin from a ferromagnetic start, then relaxed each glass's atoms and volume at 0 K. So fast a quench leaves more disorder than a real glass has, and the composition may really crystallise or unmix.", "cell": "Number 1 of 4. One cell's values scatter about the glass's.", "atoms_in_the_cell": {"B": 18, "Co": 18, "Fe": 62}, "structure": {"method": "A learned potential's quench, relaxed in r²SCAN by VASP.", "cubic_cell_side_angstrom": 10.103, "positions_angstrom": {"B": [[7.57, 2.23, 3.36], [3.24, 1.73, 5.94], [4.61, 6.55, 9.14], [6.08, 4.73, 5.4], [4.46, 7.95, 6.57], [0.4, 9.0, 9.67], [9.6, 5.49, 5.11], [2.88, 5.14, 6.75], [7.51, 3.91, 9.87], [3.47, 8.43, 2.16], [7.43, 9.72, 8.97], [6.13, 6.05, 8.43], [0.28, 0.91, 3.38], [3.88, 2.25, 2.55], [4.88, 2.54, 8.45], [0.08, 5.13, 9.03], [8.71, 1.65, 6.99], [1.68, 8.89, 5.36]], "Co": [[4.64, 8.19, 0.5], [1.89, 7.86, 0.62], [2.18, 4.04, 2.36], [7.78, 5.34, 6.34], [4.38, 0.7, 9.38], [2.65, 7.07, 6.25], [5.74, 2.93, 0.14], [9.5, 3.91, 0.48], [8.88, 7.46, 6.02], [1.58, 0.84, 4.98], [4.01, 0.33, 1.78], [8.55, 8.98, 0.45], [0.62, 1.73, 7.23], [5.44, 9.28, 5.54], [1.94, 1.6, 2.42], [1.71, 10.08, 8.35], [9.81, 9.2, 3.99], [9.97, 7.01, 9.62]], "Fe": [[1.88, 9.32, 3.05], [8.06, 0.2, 2.58], [10.02, 7.67, 2.03], [0.13, 0.11, 1.42], [0.74, 7.23, 4.57], [9.36, 0.53, 8.75], [3.33, 2.64, 0.42], [0.83, 2.02, 0.04], [3.88, 4.37, 8.7], [8.16, 1.71, 0.43], [7.13, 2.76, 6.14], [0.69, 2.92, 4.17], [8.2, 4.04, 4.23], [6.7, 7.52, 7.02], [4.11, 5.36, 4.53], [2.3, 6.55, 2.73], [4.5, 3.55, 6.41], [4.79, 5.96, 6.93], [5.51, 9.28, 8.09], [3.19, 9.75, 6.53], [7.51, 10.08, 6.78], [2.19, 6.13, 8.67], [9.68, 3.57, 6.15], [1.1, 5.47, 0.79], [8.9, 3.31, 8.34], [3.36, 8.21, 8.58], [3.55, 8.11, 4.38], [6.27, 10.0, 0.58], [5.99, 5.48, 0.4], [3.13, 3.03, 4.28], [9.93, 9.78, 6.29], [4.76, 6.82, 2.49], [6.35, 4.05, 8.06], [7.28, 3.66, 1.86], [8.15, 5.69, 8.75], [8.92, 1.43, 4.83], [0.34, 5.75, 7.03], [3.48, 5.63, 0.61], [5.94, 7.06, 4.77], [7.1, 7.76, 2.05], [6.86, 1.59, 8.52], [2.32, 0.02, 0.4], [5.88, 1.67, 2.17], [6.51, 0.92, 4.51], [8.37, 5.88, 1.2], [8.77, 8.3, 8.19], [4.59, 4.21, 2.17], [8.45, 6.66, 3.79], [5.52, 9.19, 3.04], [6.49, 5.39, 3.2], [5.17, 1.29, 6.71], [1.69, 5.15, 4.85], [2.04, 3.39, 6.34], [7.62, 8.89, 4.61], [2.94, 1.95, 8.03], [6.77, 7.68, 9.58], [0.02, 5.12, 2.98], [0.99, 8.07, 7.52], [1.43, 3.76, 8.64], [9.45, 2.48, 2.33], [5.61, 3.13, 4.1], [4.04, 0.8, 4.19]]}}, "density": {"method": "The volume that VASP's r²SCAN gave after the learned potential's quench.", "known_error": "Against 31 measured amorphous metals it was 3% high on average, and its root-mean-square error in a change was 9%.", "g_per_cm3": 7.6}}